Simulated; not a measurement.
{"formula": "Mg2TiRh4Sn", "space_group": "P4/mmm", "property": "plasma frequency and Fermi velocity", "method": {"name": "r²SCAN", "program": "The DFT code and BoltzTraP2 26.3.1", "known_error": "In our tests on 28 metals, its plasma frequencies missed the measured ones by 13% in the median and were mostly too high, most of all in the magnets Fe and FeSn, at 1.7 and 2.6 times the measured."}, "notes": ["BoltzTraP2 interpolated the bands from 1056 irreducible k-points. The sums over the Fermi surface are at 300 K, without spin–orbit coupling. The plasma frequency is Drude's, unscreened. All electrons are taken to have one mean free path λ, which isn't calculated. Correlations that make electrons heavier are left out."], "structure": {"cell": {"a": 4.359, "c": 6.314}, "sites": [["Mg", "1a", 0, 0, 0], ["Mg", "1d", 0.5, 0.5, 0.5], ["Ti", "1b", 0, 0, 0.5], ["Rh", "4i", 0, 0.5, 0.2571], ["Sn", "1c", 0.5, 0.5, 0]], "relaxed_in": "r²SCAN", "starting_structure": "a calculated one from the Open Quantum Materials Database"}, "values": {"plasma_frequency_eV": 3.79, "rms_fermi_velocity_1e5_m_per_s": 5.72, "resistivity_times_mean_free_path_1e-16_ohm_m2": 21.5, "lowest_plasma_frequency_eV": 3.4, "highest_plasma_frequency_eV": 4.46, "resistivity_times_mean_free_path_along_best_axis_1e-16_ohm_m2": 15.9, "resistivity_times_mean_free_path_along_worst_axis_1e-16_ohm_m2": 26.2}, "ground_state": {"method": "r²SCAN", "program": "dft", "energy_above_hull_meV_per_atom": 3, "magnetic_order": "none"}, "notes_on_the_results": {"notes": ["The plasma frequency is 3.40 eV in the ab plane and 4.46 along c, with a root mean square of 3.79. On their own k-mesh, these sums have 0.25 states per eV and atom at the Fermi level.", "The resistivity times λ is 26.2 × 10⁻¹⁶ Ω m² in the ab plane and 15.9 along c, with a harmonic mean of 21.5."]}, "run_times": {"this_property": ["r²SCAN single point with band energies, 2 runs (8 atoms, 392 k-points): 13 s (bands at 75 k-points) and 16 s (bands at 168 k-points) on 4 vCPUs (AMD EPYC).", "r²SCAN single point with band energies, 5 runs (8 atoms, 392 k-points): from 8 s (bands at 320 k-points) to 15 s (bands at 1,056 k-points) on 16 vCPUs (AMD EPYC), summing to 54 s.", "BoltzTraP2, band interpolation and Boltzmann transport, 4 runs (8 atoms, 7 bands): from 9 s (75 irreducible k-points) to 17 s (1,056 irreducible k-points) on 4 vCPUs (AMD EPYC), summing to 44 s.", "Together these used 19 vCPU-minutes."]}}